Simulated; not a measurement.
{"formula": "Sc2CrAlC", "space_group": "P4/mmm", "property": "plasma frequency and Fermi velocity", "method": {"name": "r²SCAN", "program": "The DFT code and BoltzTraP2 26.3.1", "known_error": "In our tests on 28 metals, its plasma frequencies missed the measured ones by 13% in the median and were mostly too high, most of all in the magnets Fe and FeSn, at 1.7 and 2.6 times the measured."}, "notes": ["BoltzTraP2 interpolated the bands from 834 irreducible k-points. The sums over the Fermi surface are at 300 K, without spin–orbit coupling. The plasma frequency is Drude's, unscreened. All electrons are taken to have one mean free path λ, which isn't calculated. Correlations that make electrons heavier are left out.", "These are the figures of the magnetic order that is given, and can change much with that order.", "The remaining notes are on the crystal's structure and ground state.", "r²SCAN puts the magnetic metals Cr, Fe and Co too low in energy beside many of their compounds, so one that has been made can seem unstable, most of all where that element is among its competing phases.", "r²SCAN can give a metal moments that are too large, or that the real one lacks, and can choose the wrong order."], "values": {"plasma_frequency_eV": 2.25, "rms_fermi_velocity_1e5_m_per_s": 3.51, "resistivity_times_mean_free_path_1e-16_ohm_m2": 36.1, "lowest_plasma_frequency_eV": 2.02, "highest_plasma_frequency_eV": 2.36, "resistivity_times_mean_free_path_along_best_axis_1e-16_ohm_m2": 33.0, "resistivity_times_mean_free_path_along_worst_axis_1e-16_ohm_m2": 44.2}, "structure": {"cell": {"a": 4.504, "c": 3.975}, "sites": [["Sc", "2e", 0, 0.5, 0.5], ["Cr", "1a", 0, 0, 0], ["Al", "1c", 0.5, 0.5, 0], ["C", "1b", 0, 0, 0.5]], "relaxed_in": "r²SCAN", "starting_structure": "a calculated one from the Alexandria database"}, "ground_state": {"method": "r²SCAN", "program": "dft", "energy_above_hull_meV_per_atom": 72, "magnetic_order": "antiferromagnetic"}, "notes_on_the_results": {"notes": ["The plasma frequency is 2.36 eV in the ab plane and 2.02 along c, with a root mean square of 2.25. On their own k-mesh, these sums have 0.25 states per eV and atom at the Fermi level.", "The resistivity times λ is 33.0 × 10⁻¹⁶ Ω m² in the ab plane and 44.2 along c, with a harmonic mean of 36.1."]}, "run_times": {"this_property": ["r²SCAN single point with band energies, 7 runs (10 atoms, 8×8×8 k-mesh, spin-polarised): from 7 s (bands at 50 k-points) to 27 s (bands at 834 k-points) on 16 vCPUs, summing to 1.7 min.", "BoltzTraP2, band interpolation and Boltzmann transport, 4 runs (10 atoms, 10 bands): from 4 s (50 irreducible k-points) to 7 s (834 irreducible k-points) on 4 vCPUs (Intel Xeon), summing to 20 s.", "Together these used 28 vCPU-minutes."]}}